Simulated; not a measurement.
{"formula": "Fe7Pt", "space_group": "Im-3m", "property": "surface energy and work function", "of": {"face": "(1 1 0)", "terminations": ["Fe3Pt, with 4 Fe at 2.06 Å beneath it as cut", "4 Fe, with Fe3Pt at 2.06 Å beneath it as cut"]}, "method": {"name": "r²SCAN on a slab", "program": "dft", "known_error": "In our r²SCAN tests on four faces of Fe and Ni, work functions were 0.25 to 1.0 eV too low, and Fe's mean surface energy matched measurement; other magnets' are untested."}, "notes": ["The slab was started in the crystal's magnetic order, and no other was tried at the face.", "The surface stress is rough: in our test on one face of a metal, it went from 0.8 to 1.9 N/m with the mesh and the thickness.", "The moments are sizes, for each element's outermost atoms, however deep those lie. Each is within a sphere whose radius is about 0.4 of its atom's shortest bond, so a change in that bond at the face changes the value by that alone.", "The cut breaks 50.0 Fe–Fe (2.52 to 2.91 Å) and 16.7 Fe–Pt (2.52 to 2.91 Å) bonds per nm², for the two new faces together.", "The slab's two sides differ, so its energy and stress are their means, and any pair of numbers is in the order of the terminations.", "The slab is bare and stoichiometric. A learned potential (PET-OMat) chose its cut and starting positions, from which r²SCAN relaxed it, with its middle held. A reconstruction may have been missed, and no other thickness was tried.", "The values leave out spin–orbit coupling.", "The remaining notes are on the crystal's structure and ground state.", "r²SCAN puts the magnetic metals Cr, Fe and Co too low in energy beside many of their compounds, so one that has been made can seem unstable, most of all where that element is among its competing phases.", "r²SCAN can give a metal moments that are too large, or that the real one lacks, and can choose the wrong order."], "values": {"mean_surface_energy_J_per_m2": 2.37, "work_function_eV": [4.84, 4.77], "mean_tensile_surface_stress_averaged_over_directions_N_per_m": 1.9, "outer_atoms_move_out_from_slab_middle_A": [{"Fe": {"least": -0.09, "greatest": 0.03}, "Pt": -0.01}, {"Fe": -0.03}], "moment_within_spheres_of_topmost_atoms_μB": [{"Fe": 3.09, "Pt": 0.5}, {"Fe": 3.02, "Pt": 0.56}], "their_moment_within_spheres_in_the_crystal_μB": [{"Fe": 2.9, "Pt": 0.58}, {"Fe": 2.88, "Pt": 0.58}]}, "structure": {"cell": {"a": 5.827}, "sites": [["Fe", "6b", 0, 0.5, 0.5], ["Fe", "8c", 0.25, 0.25, 0.25], ["Pt", "2a", 0, 0, 0]], "relaxed_in": "r²SCAN", "starting_structure": "a calculated one, made by putting other elements into a structure from the Materials Project or the Crystallography Open Database and relaxing it with the learned potential PET-OMat", "slab": {"atoms": 24, "thickness_A": 12.4, "surface_cell": {"a": 5.05, "b": 5.05, "gamma": 109.5}}}, "ground_state": {"method": "r²SCAN", "program": "dft", "energy_above_hull_meV_per_atom": 9, "magnetic_order": "ferromagnetic"}, "notes_on_the_results": {"notes": ["The remaining notes are on the crystal's structure and ground state.", "Another structure of this formula, one from our own calculations in space group Cmmm, lies 5 meV per atom below the crystal."]}, "run_times": {"this_property": ["The learned potential PET-OMat, first guess at the structure, which DFT may not use (8 atoms): 10 s on 4 vCPUs (AMD EPYC).", "The learned potential PET-OMat, screening and relaxations of candidate slabs, 3 runs (at most 96 atoms): from 27 s (1 face) to 90 s (7 faces) on 16 vCPUs, summing to 2.6 min.", "r²SCAN relaxation in a fixed cell (24 atoms, 64 k-points, spin-polarised, cell with vacuum, 4 steps): 7.5 min on 4 vCPUs (Intel Xeon Platinum 8488C).", "r²SCAN relaxation in a fixed cell, 3 runs (spin-polarised, cell with vacuum, 5 steps): from 65 s (32 atoms, 49 k-points) to 3.8 min (40 atoms, 40 k-points) on 16 vCPUs, summing to 7.8 min.", "r²SCAN single point, 2 runs (spin-polarised, cell with vacuum): 5 s (24 atoms, 121 k-points) and 9 s (40 atoms, 77 k-points) on one H100 GPU.", "r²SCAN single point, 3 runs (8 atoms, spin-polarised): from 93 s (2,156 k-points) to 2.7 min (1,936 k-points) on 4 vCPUs, summing to 6.1 min.", "r²SCAN single point, 2 runs (spin-polarised, cell with vacuum): 96 s (32 atoms, 100 k-points) and 5.5 min (40 atoms, 77 k-points) on 16 vCPUs (Intel Xeon).", "Together these used 5.6 vCPU-hours and 14 s of an H100.", "These runs were for 4 cuts of its faces together."]}}